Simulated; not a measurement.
{"formula": "Hf0.25Sc0.75Ge2", "space_group": "Cmcm", "property": "random alloy", "of": {"alloy": "Hf1-xScxGe2", "x": 0.75}, "method": {"name": "r²SCAN on a special quasirandom cell of 60 atoms, at 0 K and without the entropy of mixing", "program": "The DFT code, and icet 4.0 for the arrangement", "known_error": "We have no test on such alloys, and in our tests on eight alloys of two metals, the mixing energy missed the measured or fitted one by 17 meV per atom on average, and by 48 in Cu–Au."}, "notes": ["Neither end member was found to have moments, and the cell was calculated without spin.", "The distances are means over each shared site's 10 nearest atoms.", "The formation energy is relative to hcp Sc (ferromagnetic in r²SCAN, unlike the real metal; the moments lower it by about 40 meV per atom), hcp Hf and diamond Ge.", "Our list of phases has no other structure of this formula, so none was compared."], "structure": {"cell": {"a": 3.834, "b": 15.078, "c": 3.776}, "sites": [[{"Hf": 0.25, "Sc": 0.75}, "4c", 0, 0.1041, 0.25], ["Ge", "4c", 0, 0.4436, 0.25], ["Ge", "4c", 0, 0.7489, 0.25]], "relaxed_in": "r²SCAN", "starting_structure": "one between the relaxed HfGe2 and ScGe2, both begun in the structure of HfGe2, which is a measured one from the Crystallography Open Database"}, "values": {"mixing_energy_meV_per_atom": -11.5, "interaction_parameter_eV_per_shared_site": -0.184, "formation_energy_eV_per_atom": -0.563, "density_g_per_cm3": 6.8, "volume_Å3_per_atom": 18.19, "volume_above_vegards_law_percent": -0.3, "mean_nearest_neighbour_distances_Å": {"Hf–Ge": 2.89, "Sc–Ge": 2.9}}, "ground_state": {"method": "r²SCAN", "program": "dft", "energy_above_hull_meV_per_atom": 7}, "notes_on_the_results": {"notes": ["Among measured and predicted phases the hull is of ScHfGe4 (Amm2), ScGe (Cmcm) and Ge, and lies 19 meV per atom below the end members in this structure, from which the mixing energy is taken.", "The mixing energy takes the end members on the cell's own k-points, and would be −11.5 meV per atom with them on their usual meshes. In our tests on small cells of metals, the k-points left errors of up to 4 meV per atom in the mixing energy.", "The structure is the supercell's average, in HfGe2's symmetry, and the atoms lie up to 0.03 Å from its sites. A learned potential took the relaxation's first steps, and DFT finished it."]}, "run_times": {"this_property": ["r²SCAN single point, 12 runs (6 atoms): from 6 s (270 k-points, light settings) to 16 s (800 k-points) on 4 vCPUs (AMD EPYC), summing to 2.3 min.", "r²SCAN single point (60 atoms, 80 k-points): 4.1 min on 16 vCPUs (AMD EPYC).", "r²SCAN relaxation, 2 runs (6 atoms, 384 k-points, 5 steps): 15 to 16 s each on 4 vCPUs (AMD EPYC).", "r²SCAN relaxation, 3 runs: from 6 s (6 atoms, 800 k-points, 5 steps) to 2.6 min (60 atoms, 36 k-points, 4 steps) on 16 vCPUs (AMD EPYC), summing to 3.0 min.", "r²SCAN single point with band energies, 2 runs (6 atoms): 7 s (384 k-points, bands at 302 k-points) and 10 s (448 k-points, bands at 330 k-points) on 16 vCPUs (AMD EPYC).", "r²SCAN single point with density of states (6 atoms, 160 k-points, 1,280-point k-mesh for the density of states): 14 s on 4 vCPUs (AMD EPYC).", "r²SCAN+SOC single point with density of states (6 atoms, 160 k-points, 1,280-point k-mesh for the density of states): 18 s on 16 vCPUs (AMD EPYC).", "The learned potential PET-MAD, first guess at the structure, which DFT may not use (6 atoms): 10 s on 4 vCPUs (Intel Xeon).", "The learned potential PET-MAD, relaxations of the shaken end members, with the choice of their supercell (60 atoms): 23 s on 4 vCPUs (Intel Xeon).", "icet and the learned potential PET-MAD, search for a special quasirandom structure, and its relaxation to start DFT from (60 atoms): 27 s on 4 vCPUs (Intel Xeon).", "Together these used 2.3 vCPU-hours.", "Of these, the runs added for a random alloy's supercell (methods run: r²SCAN, a learned potential) used 2.2 vCPU-hours.", "A calculation may also rest on runs that weren't added for it.", "Its runs, timed or not, include those on its pure end members."]}}